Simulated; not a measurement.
{"film": "amorphous In–Ga oxide (In:Ga = 1:5)", "defect": "one N in place of an O", "series": "N atoms in place of O in amorphous In–Ga oxide (In:Ga = 1:5), from site to site", "method": "Plane-wave PAW DFT in our DFT code, at the one k-point (¼, ¼, ¼) and at the film's own fixed lattice. r²SCAN found the structures, with the middle of a smooth cutoff at 330 eV in the searches and then at 540 eV. HSE06, DD-PBE0 and HISS are single points at those structures, at 510 eV. DD-PBE0 has 1/ε∞ = 0.298 of exact exchange, by the film's calculated ε∞, and HISS is a double range-separated hybrid. An even number of electrons was relaxed without spin, and then tested for a lower magnetic state in r²SCAN, but not in the hybrids. \"HSE06, relaxed\" is no single point, but has each structure converged again in HSE06. At each charge DFT relaxed starting structures about the site. Where a first round of those gave a form of the wanted sort, with an even number of electrons, a learned potential proposed more. The lowest form of that sort was taken, which needn't be the lowest in the cell. Where hops were searched, it then settled, step by step, into any lower minimum that it reaches with its charge kept, either over less than 0.2 eV or, if that minimum is no hop away, by a way no higher than its lowest hop. The film wasn't annealed about it. At −1 it's the ion N³⁻ at the chosen O's site, or within 2.5 Å of it. At 0 that N has one hole, and at +1 it's bonded to a neighbouring O, wherever the two then lie. A lone N with two holes, or one that is bonded to several O, wasn't searched. A single hole counts as trapped if two atoms have at least 0.45 of its spin in r²SCAN, by Hirshfeld's moments. r²SCAN tends to spread a hole, and to distort the film too little about it. It may find none where a hybrid would, and the hybrids' single points may bind one too weakly. That, or a missed form, would make the correlation energy U too low. A formation energy has the Fermi level at the same method's conduction edge, counts N from ½N₂ and O from ½O₂ at rest, and has Kumagai and Oba's correction for a charge's images. A level (q/q′) is the Fermi level at which those charges' lowest forms tie. Unless they say otherwise, levels are counted from the same method's conduction edge in the perfect cell, with its atoms at rest, so a positive one is in the band. The valence edge is that cell's highest filled level, and a level under it means that the holes would rather be in the band. Two charges' forms may lie at different places, and what is calculated from both then includes the energy of that move. The edges are from a 2×2×2 mesh through Γ. Electrons that spread over more than a quarter of the atoms are the band's, and give no value. Atoms' charges and spins, lengths and harmonic wavenumbers are r²SCAN's, the last with all but the defect's own atoms held. A free energy adds the ideal gases, those atoms' modes and an O₂'s spin states, less the chosen O's three modes for each O of the film that those atoms include or replace, and no other change in the film's vibrations or edges. To see whether the glass itself had relaxed, each of r²SCAN's forms was undone and relaxed, which can miss a gain. A form one hop away wasn't, and may include one. It's the end of a hop that was recorded, and others may end lower. In, Ga and Zn count as bonded to O, F or N within 2.65, 2.35 and 2.5 Å, and to Cl within 0.35 more. Two anions are bonded within 2.1 Å, or 2.3 with Cl. A metal's count of O leaves out an added O₂. Its bond to O is broken or made if it passes that length by 0.15 Å on both sides. Coordinates are in Å from the middle of the defect's anions, or from the O that has most of a lone hole, as are a form's distances to the chosen site and to other forms. The film's change leaves out any atom that is added or taken out, with its bonds.", "film's_making": "The film is modelled by 8 cubic, periodic and stoichiometric cells of 180 atoms, with no surface and no hydrogen of their own. A learned potential cooled each from a melt, at 10 K/ps from 1,900 to 700 K, at no pressure. r²SCAN relaxed the cells to zero pressure, though a cube keeps a shear stress of about 1 GPa, and aged them: it put a vacancy (neutral, and +2) or a proton at each O, or a hydride beside each metal atom, relaxed, undid that and relaxed again, and kept any form that was over 0.04 eV lower with no O–O or metal–metal bond. A wider search can still find lower ones. A sputtered or ALD film isn't made so, and its structure may differ.", "known_errors": "At 30 sites of ten such defects in three compositions, r²SCAN's search was repeated with up to twice the starts and other random shakes. Of their 55 forms, 51 kept their energy within 0.05 eV. The other four differed by 0.3 to 0.5 eV (20 to 35% of r²SCAN's mean gap), two each way, so a search can miss a lower form. In cells four times as large, relaxed again in r²SCAN at the lower cutoff and with no new search, 55 formation energies moved by 0.13 eV, and 39 levels by 0.12 (root mean squares; both about 9% of that gap). Those of charged added O, of two holes and of two trapped electrons moved by up to 0.5. At the same structures, 16 r²SCAN levels differed in VASP by 0.04 eV, and 47 formation energies by 0.08 (root mean squares; 3 and 6% of that gap). From each method's conduction edge, 27 two-electron levels of added O, and of N, F or Cl in an O's place, lay on average 0.60 eV higher in r²SCAN than in the RPA with G₀W₀'s edge, and 0.42 higher in HSE06 (20 and 14% of G₀W₀'s gap). DD-PBE0's and HISS's differed from the RPA's by 2 and 4% of it (root mean squares).", "lab_check": "No energy or level of this defect in an amorphous film was compared with a measurement, so those and their trends with composition are unchecked. In crystals, the enthalpies of making Zn₃N₂, GaN and InN from their metals' oxides and N₂, with O₂ given off, were compared with measured ones, at 298 K and with r²SCAN's harmonic modes. HSE06's were 8% too low (0.39 eV for each N; a root mean square), which misses our bar of 0.2 eV, DD-PBE0's 8%, r²SCAN's 6% and HISS's 3%. HSE06's changes between metals were off by 22% of the measured changes, within our bar of 50%. In crystalline ZnO, the (0/−1) level's depth under the conduction edge was compared with a measured optical threshold. HSE06's was 45% too shallow (0.95 eV), which misses our bar of 0.3 eV, r²SCAN's 72%, DD-PBE0's 30% and HISS's 27%, though a threshold can overstate a level's depth. There HSE06 puts most of the neutral form's hole on N, as is observed. The level's change between oxides is unchecked. HSE06's gap of amorphous InGaZnO₄ is 21% under measured ones, and DD-PBE0's and HISS's are 8 to 9% over.", "cell": {"atoms": "In12 Ga60 O108", "side_Å": 13.06, "film's_density_g/cm³": 5.5}, "site": "cell 4, site 140 (Ga4), an O that was chosen at random, apart from its cell's others", "that_O_in_the_perfect_film": {"its_metals_(and_how_many_O_each_has)": "Ga at 1.89 Å (4 O), Ga at 1.93 Å (5 O), Ga at 2.06 Å (5 O), Ga at 2.28 Å (5 O)", "Bader_charge_e": -1.36, "electron's_potential_energy_over_the_mean_at_O_eV": 0.18, "atoms_within_3.5_Å_of_it_xyz": "O 0.00 0.00 0.00; Ga -1.54 -0.11 1.09; Ga 1.72 -0.83 -0.33; Ga -0.83 -0.75 -1.73; Ga 0.93 1.68 1.23; O -2.33 -0.82 -0.45; O 2.32 0.55 0.87; O 0.87 -1.63 -1.86; O -0.24 2.70 0.19; O -0.47 0.90 -2.56; O -0.10 1.08 2.68; O 1.52 -2.45 0.69; O -1.16 -1.42 2.35; Ga -0.31 2.53 -1.65; O -2.36 1.45 1.50; Ga 0.37 -2.40 2.13"}, "cell's_gap_eV": {"r²SCAN": 2.01, "HSE06": 3.14, "DD-PBE0": 4.34, "HISS": 4.18, "HSE06, relaxed": 3.17}, "calculated_static_permittivity_in_the_correction": 11.8, "charges": [{"charge": "+1", "starting_structures": "33", "it_is": "N bonded to an O", "bonds": ["O–N at 1.516 Å"], "its_anions": [{"atom": "O", "its_metals_(and_how_many_O_each_has)": "Ga at 1.86 Å (4 O), Ga at 1.97 Å (5 O)", "Bader_charge_e": -0.94}, {"atom": "N", "its_metals_(and_how_many_O_each_has)": "Ga at 2.00 Å (4 O), Ga at 2.01 Å (4 O), Ga at 2.12 Å (4 O)", "Bader_charge_e": -0.91}], "from_the_chosen_site_Å": 1.06, "film's_change": {"furthest_move": "O by 1.22 Å", "move_over_0.5_Å": "4 O, 1 Ga and 1 In", "bonds_broken": "3 In–O", "bonds_made": "1 In–O and 3 Ga–O"}, "atoms_within_3.5_Å_xyz": "O -0.32 -0.43 0.54; N 0.32 0.43 -0.54; Ga -2.09 0.45 0.58; Ga 0.83 -1.70 1.25; Ga -0.51 -0.13 -2.28; Ga 2.11 -0.28 -1.09; Ga 1.14 2.11 0.47; O -2.22 -0.12 -1.22; O 0.24 1.78 2.06; O 2.10 -1.92 -0.05; O 2.71 1.16 0.09; O -1.88 2.26 0.57; O 1.22 -1.09 -2.59; O -0.47 -3.03 1.38; O 0.28 3.39 -0.63; O -1.96 0.80 2.74", "its_own_atoms'_wavenumbers_cm⁻¹": [812, 662, 574, 512, 338, 280], "highest_filled_Kohn–Sham_level,_where_it's_over_the_valence_edge_and_lies_at_the_defect,_from_the_conduction_edge_eV": {"r²SCAN": -1.62, "HSE06": -2.61, "DD-PBE0": -3.75, "HISS": -3.49, "HSE06, relaxed": -2.53}, "formation_energy_eV": {"r²SCAN": 6.36, "HSE06": 6.55, "DD-PBE0": 7.14, "HISS": 7.3, "HSE06, relaxed": 6.54}, "of_which_the_images'_correction_in_r²SCAN_eV": 0.07, "to_add_for_a_free_energy_eV": {"against": "1 bar of N₂ and 0.2 bar of O₂"}}, {"charge": "0", "starting_structures": "8, of which 1 shared their charge with a band, or had no bond to hold it", "its_anions": [{"atom": "N", "its_metals_(and_how_many_O_each_has)": "Ga at 1.92 Å (3 O), Ga at 1.94 Å (4 O), Ga at 1.99 Å (4 O)", "Bader_charge_e": -1.25, "spin": 0.71}], "atoms_with_at_least_0.1_of_the_hole's_spin": [{"atom": "N", "its_metals_(and_how_many_O_each_has)": "Ga at 1.92 Å (3 O), Ga at 1.94 Å (4 O), Ga at 1.99 Å (4 O)", "Bader_charge_e": -1.25, "spin": 0.71, "is_the_defect's_own_atom": true}], "from_the_chosen_site_Å": 0.15, "film's_change": {"furthest_move": "O by 0.47 Å"}, "atoms_within_3.5_Å_xyz": "N 0.00 0.00 0.00; Ga -1.57 0.04 1.11; Ga 1.78 -0.71 -0.33; Ga -0.77 -0.62 -1.72; O -2.38 -0.67 -0.42; Ga 1.02 1.86 1.36; O 2.36 0.74 0.85; O 0.96 -1.53 -1.89; O -0.16 2.78 0.23; O -0.43 1.04 -2.56; O 1.59 -2.33 0.72; O -1.14 -1.26 2.38; O -0.05 1.25 2.77; Ga 0.42 -2.22 2.15; Ga -0.26 2.65 -1.63; O -2.32 1.61 1.56", "formation_energy_eV": {"r²SCAN": 4.98, "HSE06": 5.05, "DD-PBE0": 5.05, "HISS": 5.1, "HSE06, relaxed": 5.05}}, {"charge": "−1", "starting_structures": "25", "it_is": "a nitride ion", "its_anions": [{"atom": "N", "its_metals_(and_how_many_O_each_has)": "Ga at 1.90 Å (4 O), Ga at 1.91 Å (3 O), Ga at 2.01 Å (4 O), Ga at 2.04 Å (4 O)", "Bader_charge_e": -1.7}], "from_the_chosen_site_Å": 0.12, "film's_change": {"furthest_move": "O by 0.48 Å", "bonds_made": "1 Ga–O"}, "atoms_within_3.5_Å_xyz": "N 0.00 0.00 0.00; Ga 1.61 -0.97 -0.27; Ga -1.58 -0.19 1.05; Ga 0.80 1.41 1.20; Ga -0.84 -0.78 -1.69; O -2.43 -0.90 -0.46; O 2.33 0.16 1.23; O -0.31 2.66 0.22; O 0.83 -1.76 -1.89; O -0.59 0.84 -2.62; Ga -0.39 2.40 -1.61; O -0.19 0.99 2.77; O 1.41 -2.63 0.68; O -1.31 -1.51 2.35; O -2.44 1.35 1.54; Ga 0.24 -2.46 2.09; O 3.24 -0.52 -1.17", "its_own_atoms'_wavenumbers_cm⁻¹": [740, 595, 430], "highest_filled_Kohn–Sham_level,_where_it's_over_the_valence_edge_and_lies_at_the_defect,_from_the_conduction_edge_eV": {"r²SCAN": -1.39, "HSE06": -2.33, "DD-PBE0": -3.46, "HISS": -3.15, "HSE06, relaxed": -2.36}, "formation_energy_eV": {"r²SCAN": 3.89, "HSE06": 3.66, "DD-PBE0": 3.22, "HISS": 3.54, "HSE06, relaxed": 3.63}, "of_which_the_images'_correction_in_r²SCAN_eV": 0.12, "to_add_for_a_free_energy_eV": {"against": "1 bar of N₂ and 0.2 bar of O₂"}}], "between_the_charges'_forms_in_r²SCAN_Å": {"+1 and 0": 1.0, "+1 and −1": 1.2, "0 and −1": 0.3}, "levels_from_the_conduction_edge_eV": {"(+1/−1)": {"r²SCAN": -1.23, "HSE06": -1.45, "DD-PBE0": -1.96, "HISS": -1.88, "HSE06, relaxed": -1.45}, "(+1/0)": {"r²SCAN": -1.38, "HSE06": -1.51, "DD-PBE0": -2.09, "HISS": -2.2, "HSE06, relaxed": -1.48}, "(0/−1)": {"r²SCAN": -1.09, "HSE06": -1.39, "DD-PBE0": -1.83, "HISS": -1.56, "HSE06, relaxed": -1.42}}, "those_levels_over_the_valence_edge_eV": {"(+1/−1)": {"r²SCAN": 0.78, "HSE06": 1.7, "DD-PBE0": 2.38, "HISS": 2.29, "HSE06, relaxed": 1.72}, "(+1/0)": {"r²SCAN": 0.64, "HSE06": 1.64, "DD-PBE0": 2.26, "HISS": 1.97, "HSE06, relaxed": 1.68}, "(0/−1)": {"r²SCAN": 0.92, "HSE06": 1.76, "DD-PBE0": 2.51, "HISS": 2.62, "HSE06, relaxed": 1.75}}, "correlation_energy_U,_the_second_electron's_level_less_the_first's_eV": {"r²SCAN": 0.29, "HSE06": 0.12, "DD-PBE0": 0.26, "HISS": 0.65, "HSE06, relaxed": 0.06}, "stablest_of_these_charges_at_the_conduction_edge,_before_any_hop": {"r²SCAN": "−1", "HSE06": "−1", "DD-PBE0": "−1", "HISS": "−1", "HSE06, relaxed": "−1"}, "those_methods_agree_on_it": true, "formation_energy_of_this_site's_bare_vacancy,_before_any_settling_elsewhere,_by_charge_eV": {"+2": {"r²SCAN": 3.29, "HSE06": 3.5, "DD-PBE0": 4.52, "HISS": 4.39, "HSE06, relaxed": 3.56}, "0": {"r²SCAN": 3.97, "HSE06": 3.79, "DD-PBE0": 3.89, "HISS": 4.18, "HSE06, relaxed": 3.78}}, "energy_of_filling_it_from_½N₂,_with_electrons_at_the_conduction_edge_eV": {"from charge 0 to −1": {"r²SCAN": -0.08, "HSE06": -0.13, "DD-PBE0": -0.67, "HISS": -0.64, "HSE06, relaxed": -0.15}, "from charge +2 to −1": {"r²SCAN": 0.61, "HSE06": 0.16, "DD-PBE0": -1.3, "HISS": -0.85, "HSE06, relaxed": 0.07}}, "notes": ["At charge +1, the film doesn't go back once the defect is undone, but in r²SCAN stays 0.12 eV over where it began."], "note_on_the_runs": "A run of rough relaxations has up to four, with the time of all and the steps of the longest.", "run_times": ["rough r²SCAN relaxations of a search, in our DFT code, 33 runs (180 atoms): 100 to 1,047 s each on 4 vCPUs (AMD EPYC, Intel Xeon).", "relaxations with a learned potential, and not DFT, 2 runs (180 atoms): 3 to 5 s each on one shared H100.", "r²SCAN relaxation and single point, in our DFT code, 5 runs (180 atoms): 203 to 736 s each on 8 vCPUs (AMD EPYC, Intel Xeon).", "single points in HSE06, DD-PBE0, HISS, with the search for lower states, in our DFT code, 3 runs (180 atoms): 42 to 117 s each on one H100.", "HSE06 relaxation and single point, in our DFT code, 3 runs (180 atoms): 25 to 52 s each on one H100.", "r²SCAN force constants by finite differences, in our DFT code, 3 runs (180 atoms): 459 to 1,597 s each on 8 vCPUs (Intel Xeon).", "the molecule N₂ in each method, with its modes, in our DFT code (2 atoms): 297 s on 8 vCPUs (AMD EPYC).", "the molecule O₂ in each method, in our DFT code (2 atoms): 52 s on one H200.", "rough r²SCAN relaxations of a search, in our DFT code (180 atoms): 13 s on one H200.", "r²SCAN relaxation and single point, in our DFT code (180 atoms): 11 s on one H200.", "single points in HSE06, DD-PBE0, HISS, with the search for lower states, in our DFT code (180 atoms): 37 s on one H200.", "HSE06 relaxation and single point, in our DFT code (180 atoms): 20 s on one H200.", "single points in r²SCAN, HSE06, DD-PBE0, HISS, with the search for lower states, in our DFT code (180 atoms): 137 s on one H200.", "single points in HSE06, with the search for lower states, in our DFT code (180 atoms): 36 s on one H200."]}